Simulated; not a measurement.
{"formula": "NaTl2CrF6", "space_group": "Fm-3m", "property": "lattice thermal conductivity", "of": {"temperature_K": 300}, "method": {"name": "the phonons' Boltzmann equation with three-phonon, four-phonon and isotope scattering but none by spins, and wave-like tunnelling between branches, on forces from r²SCAN+U", "program": "The DFT code, phono3py 4.13 and FourPhonon 1.3, with our own scripts for the force constants", "known_error": "In our test of r²SCAN near 300 K on 7 crystals with such strongly damped phonons, it was typically a factor of 1.4 from the measured value, and mostly too low. None of those was a metal or a magnet, or held hydrogen."}, "notes": ["The crystal is taken as perfectly ordered, and any mixing of its elements on one kind of site, as in a solid solution, would usually lower the conductivity, and greatly if their masses differ widely.", "The conductivity is a mean over directions, for the perfect lattice as it is at 0 K, whether or not that survives to this temperature.", "The force constants were fitted to the forces in 52 randomly displaced supercells, with Born charges found by perturbation theory with PBEsol+U, on the crystal as relaxed in that, with a U of 2.8 eV on Cr.", "The forces are those of the ferromagnetic state that was calculated, at 0 K. Heat that the spins carry is left out, and so is their scattering of phonons. That scattering would lower the lattice's part, above all where the spins are disordered. In our test at 300 K, MnF₂, MnO and MnTe, and NiO and Fe₂O₃ with a U, came out at 0.7 to 1.4 times their measured conductivities, but Cr₂O₃ at 3.4 times.", "The strongest bonds set the cubic forces' share, which says little of a loosely held atom.", "The carriers' medians are weighted by the heat that each mode carries, and that of the free path needn't be the product of the other two. These medians follow whichever modes still carry the heat, so more scattering can raise them.", "Branches are counted from the lowest at each wavevector.", "The phonons' mesh has 729 wavevectors, and a listed mode's share of the heat is that of all its equivalent wavevectors together. The modes nearest Γ also stand for the longer waves that the mesh misses, so their shares, and those of the lowest frequencies, depend on the mesh. The four-phonon rates are sampled at random, so the lifetime and share of a mode that is scattered mostly that way can be far off.", "Tunnelling between branches is in the conductivity, and is left out of the shares of the heat and of the medians.", "The heat capacity and the diffusivity too are the vibrations' alone.", "Wavevectors q are in the reciprocal axes of the conventional cell.", "The vibrations are calculated without spin–orbit coupling, which can shift them with such heavy atoms.", "The remaining notes are on the crystal's structure and ground state.", "In our tests on five chlorides and bromides, the gap in r²SCAN with a U was up to 1.5 eV too narrow. We have tested no fluoride, whose gap may be several eV too narrow.", "r²SCAN+U can choose the wrong magnetic order, or give one to a crystal that really has none."], "caution": "Some of these results are doubtful; see the notes after them.", "values": {"conductivity_W_per_m_K": 0.96, "isotopically_pure_conductivity_W_per_m_K": 0.96, "conductivity_in_100_nm_grains_W_per_m_K": 0.83, "frequency_below_which_heat_is_carried_in_100_nm_grains_cm-1": {"50%": 38, "90%": 257}, "percent_of_heat_by_the_lowest_three_branches_in_100_nm_grains": 58, "lattice_thermal_diffusivity_mm2_per_s": 0.39, "isochoric_heat_capacity_MJ_per_m3_K": 2.46, "heat_carriers": {"median_free_path_nm": 11, "median_speed_km_per_s": 1.5, "median_lifetime_ps": 7.6, "percent_of_heat_capacity_that_carries_half_the_heat": 0.73}, "frequency_below_which_heat_is_carried_cm-1": {"50%": 30, "90%": 250}, "percent_of_heat_by_frequency_cm-1": {"0 to 50": 66, "50 to 100": 10, "100 to 150": 6, "150 to 200": 1, "200 to 250": 8, "250 to 300": 6, "over 300": 4}, "percent_of_heat_by_branch": {"1": 18, "2": 21, "3": 26, "4": 1, "5": 1, "6": 4, "7 to 30": 29}, "modes_that_carry_the_most_heat": [{"branch": 3, "at": "q = (1/9, 1/9, 1/9)", "equivalent_wavevectors": 8, "frequency_cm-1": 25, "speed_km_per_s": 3.1, "lifetime_ps": 16, "percent_of_heat": 11.6}, {"branch": 3, "at": "q = (2/9, 0, 0)", "equivalent_wavevectors": 6, "frequency_cm-1": 30, "speed_km_per_s": 3.0, "lifetime_ps": 17, "percent_of_heat": 8.0}, {"branch": 1, "at": "q = (1/9, 1/9, 1/9)", "equivalent_wavevectors": 8, "frequency_cm-1": 14, "speed_km_per_s": 1.7, "lifetime_ps": 25, "percent_of_heat": 5.7}, {"branch": 2, "at": "q = (1/9, 1/9, 1/9)", "equivalent_wavevectors": 8, "frequency_cm-1": 14, "speed_km_per_s": 1.7, "lifetime_ps": 25, "percent_of_heat": 5.7}, {"branch": 2, "at": "q = (2/9, 2/9, 0)", "equivalent_wavevectors": 12, "frequency_cm-1": 23, "speed_km_per_s": 1.5, "lifetime_ps": 18, "percent_of_heat": 3.5}, {"branch": 2, "at": "q = (1/3, 1/9, 1/9)", "equivalent_wavevectors": 24, "frequency_cm-1": 25, "speed_km_per_s": 1.4, "lifetime_ps": 9.0, "percent_of_heat": 2.9}, {"branch": 1, "at": "q = (1/3, 1/9, 1/9)", "equivalent_wavevectors": 24, "frequency_cm-1": 24, "speed_km_per_s": 1.4, "lifetime_ps": 9.4, "percent_of_heat": 2.7}, {"branch": 3, "at": "q = (2/9, 2/9, 0)", "equivalent_wavevectors": 12, "frequency_cm-1": 39, "speed_km_per_s": 2.5, "lifetime_ps": 4.9, "percent_of_heat": 2.6}], "heat_capacity_weighted_anharmonic_linewidth_percent_of_frequency": 7.6, "that_linewidth_without_four_phonon_scattering_percent": 3.2, "cubic_forces_at_classical_thermal_displacements_percent_of_harmonic": 19, "four_phonon_percent_of_heat_carrying_phonons_scattering": 32, "tunnelling_percent_of_conductivity": 22}, "structure": {"cell": {"a": 8.418}, "sites": [["Na", "4a", 0, 0, 0], ["Tl", "8c", 0.25, 0.25, 0.25], ["Cr", "4b", 0.5, 0.5, 0.5], ["F", "24e", 0.2717, 0, 0]], "relaxed_in": "r²SCAN+U (U = 1 eV on Cr)", "starting_structure": "a calculated one from the Open Quantum Materials Database"}, "ground_state": {"method": "r²SCAN+U", "program": "dft", "energy_above_hull_meV_per_atom": 0, "magnetic_order": "ferromagnetic", "kind_of_order_is_decided_in_this_method": false}, "notes_on_the_results": {"notes": ["The conductivity would be 47% higher without four-phonon scattering, and unchanged in the relaxation-time approximation.", "Our own correction for the longest sound waves, which phono3py's mesh samples poorly, gives 13% of the conductivity.", "The grains' walls are taken to scatter every phonon. The conductivity in grains includes 0.21 W/(m K) of tunnelling, which was calculated again with the walls' scattering added to the modes' widths.", "Tunnelling isn't calculated again for the mean values without four-phonon scattering and with one isotope of each element, but is held at 0.21 W/(m K).", "By the fitted force constants, the lowest optical mode at Γ is 50 cm⁻¹, with 100% of its kinetic energy on Tl; and the lowest mode of the waves that double the cell, at X, is 36 cm⁻¹, moving the atoms mostly along the wavevector, with 100% of its kinetic energy on Tl. Under 40 cm⁻¹ the fit can be off by tens of cm⁻¹, and can hide a weak instability. A mode can be low because its atoms are heavy, so these shares needn't show which atom is held most loosely.", "At 300 K its phonons are strongly damped. Heat then also shifts their frequencies, which is left out, and can change the value by a third or more.", "A separate calculation of its harmonic spectrum, by frozen waves, found no imaginary mode at its own wavevectors.", "The remaining notes are on the crystal's structure and ground state.", "The magnetic order is undecided, since the lowest states are too close to rank with confidence.", "The gap depends on the order: in r²SCAN+U and on the same k-points, another state, with opposed spins and no net moment, has a gap that is 0.17 eV wider."]}, "run_times": {"this_property": ["Drawing of randomly displaced supercells: 1 s on 4 vCPUs (AMD EPYC).", "r²SCAN+U single point, 40 runs (spin-polarised): from 7 s (50 atoms, 4 k-points) to 34 s (50 atoms, 9 k-points) on 16 vCPUs, summing to 8.5 min.", "r²SCAN+U single point, 16 runs (spin-polarised): from 15 s (40 atoms, 4 k-points) to 52 s (30 atoms, 2×2×2 k-mesh) on 4 vCPUs, summing to 8.9 min.", "PBEsol+U single point (10 atoms, 4×4×4 k-mesh, spin-polarised): 7 s on 4 vCPUs (AMD EPYC).", "PBEsol+U relaxation, 2 runs (10 atoms, spin-polarised): 8 s (4×4×4 k-mesh, 5 steps) and 14 s (7×7×7 k-mesh, 2 steps) on 4 vCPUs (AMD EPYC).", "PBEsol+U single point with band energies, 2 runs (10 atoms, 7×7×7 k-mesh, spin-polarised): 7 s (bands at 11 k-points) and 10 s (bands at 33 k-points) on 4 vCPUs (AMD EPYC).", "PBEsol+U DFPT permittivity and Born charges with their ground state (10 atoms, 4×4×4 k-mesh, further k-points of its own for the field's response, spin-polarised): 19 s on 4 vCPUs (AMD EPYC).", "phono3py and FourPhonon, phonon Boltzmann transport with three-phonon scattering and randomly sampled four-phonon processes, after a fit of force constants to given forces (10 atoms, 729 three-phonon q-points): 46 s on 16 vCPUs (AMD EPYC).", "Together these used 3.1 vCPU-hours."]}}